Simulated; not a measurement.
{"formula": "LiCaAs", "space_group": "Pnma", "property": "phonon spectrum", "method": {"name": "harmonic phonons by finite displacements in r²SCAN", "program": "The DFT code for the forces and phonopy 4.13 for the interpolation, with our own scripts for the force constants and sums", "known_error": "In our tests of r²SCAN on insulators without moments, the highest optical frequency at Γ, without any longitudinal shift, was typically 1.3% from the measured one (91 crystals) and the entropy at 298 K 1.2% (62), with nine in ten within about 6 and 4%, but one soft polar mode was 30% too low."}, "notes": ["The force constants are from frozen waves at 8 distinct wavevectors, on a superlattice that is at least 8 Å across.", "The LO–TO splitting is from Born charges and ε∞ found by perturbation theory with r²SCAN.", "The optical frequencies at Γ are without the shift of the longitudinal modes.", "On a superlattice under 10 Å across the displacements may be off by 5% or more, since it has few of the long waves on which they rest.", "The sums over the modes are given whether or not the crystal survives to each temperature, and leave out anharmonicity and thermal expansion.", "An instability between the calculated wavevectors could be missed, as could a weak one to a uniform strain.", "The Debye temperature is that of a Debye spectrum with the same mean frequency, and can lie far from the usual one, which rests on the sound waves.", "The dispersion's lines are in the reciprocal axes of the conventional cell, and run from Γ up to the wave that doubles the primitive cell. A point with * is interpolated, which is least sure for the lowest branches, and can make a real mode imaginary. At ζ = 0 the longitudinal modes have their shift for that direction. On a superlattice under 10 Å across, a low mode with * can be off by half or more, as one was in our test of HfVGe.", "Wavevectors q are in the reciprocal axes of the conventional cell.", "The remaining notes are on the crystal's structure and ground state.", "The gap in r²SCAN is typically 20 to 30% too narrow, by our tests."], "structure": {"cell": {"a": 7.225, "b": 4.301, "c": 7.905}, "sites": [["Li", "4c", 0.1468, 0.25, 0.0679], ["Ca", "4c", 0.0153, 0.25, 0.6968], ["As", "4c", 0.268, 0.25, 0.3966]], "relaxed_in": "r²SCAN", "starting_structure": "a calculated one from the Materials Project"}, "values": {"has_imaginary_modes": false, "highest_frequency_cm-1": 402, "optical_frequencies_at_gamma_cm-1": [89, 122, 122, 122, 123, 123, 124, 137, 144, 154, 156, 160, 160, 161, 163, 174, 175, 175, 189, 209, 216, 277, 298, 308, 318, 362, 363, 370, 379, 379, 380, 386, 387], "highest_longitudinal_frequency_at_gamma_cm-1": 391, "frequencies_at_zone_boundary_cm-1": {"q = (0, 0, 1/2)": [61, 61, 75, 75, 91, 91, 129, 129, 131, 131, 146, 146, 150, 150, 158, 158, 165, 165, 172, 172, 204, 204, 221, 221, 283, 283, 306, 306, 366, 366, 378, 378, 379, 379, 389, 389], "q = (1/2, 0, 0)": [64, 64, 78, 78, 102, 102, 118, 118, 124, 124, 147, 147, 157, 157, 159, 159, 166, 166, 168, 168, 181, 181, 234, 234, 295, 295, 318, 318, 367, 367, 367, 367, 379, 379, 397, 397], "q = (1/2, 0, 1/2)": [87, 87, 95, 95, 99, 99, 103, 103, 124, 124, 140, 140, 159, 159, 160, 160, 168, 168, 170, 170, 194, 194, 214, 214, 291, 291, 310, 310, 367, 367, 377, 377, 378, 378, 393, 393], "q = (0, 1/2, 1/2)": [93, 93, 109, 109, 120, 120, 126, 126, 143, 143, 144, 144, 148, 148, 153, 153, 170, 170, 176, 176, 192, 192, 207, 207, 284, 284, 298, 298, 362, 362, 368, 368, 386, 386, 402, 402], "q = (1/2, 1/2, 0)": [100, 100, 100, 100, 126, 126, 126, 126, 148, 148, 148, 148, 161, 161, 161, 161, 174, 174, 174, 174, 181, 181, 181, 181, 295, 295, 295, 295, 366, 366, 366, 366, 392, 392, 392, 392], "q = (0, 1/2, 0)": [100, 100, 118, 118, 121, 121, 127, 127, 131, 131, 146, 146, 155, 155, 163, 163, 172, 172, 172, 172, 191, 191, 196, 196, 288, 288, 293, 293, 367, 367, 368, 368, 387, 387, 391, 391], "q = (1/2, 1/2, 1/2)": [103, 103, 103, 103, 121, 121, 121, 121, 140, 140, 140, 140, 160, 160, 160, 160, 174, 174, 174, 174, 186, 186, 186, 186, 298, 298, 298, 298, 365, 365, 365, 365, 397, 397, 397, 397]}, "dispersion_cm-1": {"(ζ, 0, 0)": {"ζ = 0": [0, 0, 0, 89, 122, 122, 122, 123, 123, 124, 137, 144, 154, 159, 160, 160, 161, 163, 175, 175, 189, 209, 216, 228, 298, 298, 308, 318, 362, 363, 370, 379, 379, 380, 387, 387], "ζ = 1/4*": [36, 41, 64, 84, 107, 107, 110, 123, 123, 139, 143, 153, 153, 153, 159, 160, 161, 162, 173, 176, 181, 194, 230, 230, 296, 297, 312, 319, 364, 364, 369, 373, 379, 379, 391, 394], "ζ = 1/2": [64, 64, 78, 78, 102, 102, 118, 118, 124, 124, 147, 147, 157, 157, 159, 159, 166, 166, 168, 168, 181, 181, 234, 234, 295, 295, 318, 318, 367, 367, 367, 367, 379, 379, 397, 397]}, "(0, ζ, 0)": {"ζ = 0": [0, 0, 0, 89, 122, 122, 122, 123, 123, 124, 137, 144, 154, 156, 159, 160, 161, 163, 174, 175, 189, 209, 216, 233, 277, 298, 308, 318, 362, 363, 379, 379, 380, 386, 386, 387], "ζ = 1/4*": [68, 73, 87, 109, 114, 121, 126, 127, 135, 139, 143, 144, 149, 151, 153, 156, 167, 170, 171, 175, 182, 195, 216, 220, 280, 296, 300, 301, 364, 372, 373, 375, 382, 385, 387, 389], "ζ = 1/2": [100, 100, 118, 118, 121, 121, 127, 127, 131, 131, 146, 146, 155, 155, 163, 163, 172, 172, 172, 172, 191, 191, 196, 196, 288, 288, 293, 293, 367, 367, 368, 368, 387, 387, 391, 391]}, "(0, 0, ζ)": {"ζ = 0": [0, 0, 0, 89, 122, 122, 123, 123, 124, 127, 137, 144, 154, 156, 159, 160, 161, 174, 175, 175, 189, 209, 215, 227, 277, 298, 308, 320, 362, 363, 370, 379, 379, 386, 387, 391], "ζ = 1/4*": [33, 39, 43, 95, 104, 110, 113, 125, 130, 140, 142, 145, 150, 154, 156, 161, 166, 169, 170, 175, 193, 213, 214, 226, 277, 299, 300, 314, 364, 368, 369, 379, 379, 384, 387, 391], "ζ = 1/2": [61, 61, 75, 75, 91, 91, 129, 129, 131, 131, 146, 146, 150, 150, 158, 158, 165, 165, 172, 172, 204, 204, 221, 221, 283, 283, 306, 306, 366, 366, 378, 378, 379, 379, 389, 389]}}, "density_of_states": {"bin_width_cm-1": 25, "percent_of_modes": [0, 1, 2, 6, 11, 15, 18, 9, 4, 1, 0, 7, 4, 0, 10, 13, 0]}, "mean_frequency_cm-1": 214, "mean_frequency_by_element_cm-1": {"Li": 338, "Ca": 169, "As": 135}, "debye_temperature_of_the_mean_frequency_K": 410, "widest_gap_cm-1": 43, "branch_groups": [{"branches": 24, "range_cm-1": [0, 234], "kinetic_energy_percent": {"As": 49, "Ca": 47}}, {"branches": 4, "range_cm-1": [277, 320], "kinetic_energy_percent": {"Li": 91}}, {"branches": 8, "range_cm-1": [362, 402], "kinetic_energy_percent": {"Li": 94}}], "zero_point_energy_meV_per_atom": 39.8, "vibrational_free_energy_meV_per_atom": {"50 K": 40, "100 K": 37, "200 K": 22, "298 K": -3, "600 K": -121, "1000 K": -335}, "vibrational_entropy_J_per_K_mol_atoms": {"50 K": 2.0, "100 K": 8.3, "200 K": 20.0, "298 K": 28.5, "600 K": 45.0, "1000 K": 57.5}, "isochoric_heat_capacity_J_per_K_mol_atoms": {"50 K": 5.2, "100 K": 13.1, "200 K": 20.1, "298 K": 22.5, "600 K": 24.3, "1000 K": 24.7}, "isochoric_specific_heat_at_298_K_J_per_g_K": 0.553, "mean_on_site_force_constant_N_per_m": {"Li": 48, "Ca": 75, "As": 88}, "rms_displacement_along_one_axis_at_298_K_Å": {"Li": 0.122, "Ca": 0.099, "As": 0.089}, "rms_displacement_along_one_axis_at_0_K_Å": {"Li": 0.088, "Ca": 0.053, "As": 0.043}, "rms_displacement_by_axis_at_298_K_Å": {"Li": {"a": 0.134, "b": 0.114, "c": 0.117}, "Ca": {"a": 0.093, "b": 0.098, "c": 0.106}, "As": {"a": 0.088, "b": 0.083, "c": 0.095}}}, "ground_state": {"method": "r²SCAN", "program": "dft", "energy_above_hull_meV_per_atom": 0, "magnetic_order": "none"}, "notes_on_the_results": {"notes": ["The zone's boundary is listed only where a wave doubles the cell. The softest mode there has 59% of its kinetic energy on As and 37% on Ca."]}, "run_times": {"this_property": ["r²SCAN single point, 13 runs (12 atoms, 96 k-points): 13 to 27 s each on 4 vCPUs (AMD EPYC), summing to 4.8 min.", "r²SCAN single point, 38 runs (24 atoms, 48 k-points): 11 to 21 s each on 16 vCPUs (AMD EPYC), summing to 11 min.", "r²SCAN DFPT permittivity and Born charges with their ground state (12 atoms, 60 k-points, further k-points of its own for the field's response): 2.1 min on 4 vCPUs (Intel Xeon 6975P-C).", "phonopy, phonon spectrum and thermal properties from given force constants (12 atoms): 3 s on 4 vCPUs (AMD EPYC).", "phonopy, phonon density of states from given force constants (12 atoms): 2 s on 4 vCPUs (AMD EPYC).", "phonopy, phonon dispersion from given force constants (12 atoms): 2 s on 4 vCPUs (AMD EPYC).", "Together these used 3.4 vCPU-hours."]}}